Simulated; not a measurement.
{"formula": "IrPS", "space_group": "P2_13", "property": "self-trapping of a carrier as a small polaron", "of": {"carrier": "hole"}, "method": {"name": "r²SCAN supercell at one k-point, searched from several distortions in PBEsol, with the carrier's self-interaction avoided by taking its energy from an orbital of the distorted, neutral cell and its forces from a run with a twentieth of it", "program": "VASP 6.6.1, with our DFT code for the permittivities", "known_error": "In 34 cases in oxides and halides, of which only three were free holes, it agreed with measurement on whether a carrier traps itself."}, "notes": ["A starting distortion around a single atom was calculated for Ir, S and P. Much of the valence-band top lies on Ir.", "The values leave out spin–orbit coupling.", "The remaining notes are on the crystal's structure and ground state.", "The gap in r²SCAN is typically 20 to 30% too narrow, by our tests."], "structure": {"cell": {"a": 5.667}, "sites": [["Ir", "4a", 0.2562, 0.2562, 0.2562], ["P", "4a", 0.8616, 0.8616, 0.8616], ["S", "4a", 0.64, 0.64, 0.64]], "relaxed_in": "r²SCAN", "starting_structure": "a calculated one from the Materials Project"}, "values": {"trapping_energy_eV": 0.0}, "ground_state": {"method": "r²SCAN", "program": "our DFT code", "energy_above_hull_meV_per_atom": 14, "magnetic_order": "none"}, "notes_on_the_results": {"notes": ["The supercell has 48 atoms, and its images lie 9.8 Å apart. In that cell, at one mean-value k-point, away from Γ, VASP relaxed four starting distortions with PBEsol, in which none bound the hole, and then the likeliest of them with r²SCAN. In r²SCAN, at that k-point, the undistorted cell's highest filled orbital is 61% on Ir, 23% on S and 17% on P, counting only what lies within spheres about the atoms.", "No self-trapped hole was found. From the likeliest starting structure it spread too far to count as localised in both functionals, even when the forces that it exerts on the atoms were artificially increased. So the trapping energy is given as 0. A large polaron, wider than the cell, isn't ruled out.", "The remaining notes are on the crystal's structure and ground state.", "The crystal lies 14 meV per atom above another structure of this formula, one built by analogy with a form of IrSbS, in space group Pca2_1."]}, "run_times": {"this_property": ["Our DFT code, r²SCAN single point (12 atoms, 54 k-points): 9 s on 4 vCPUs (Intel Xeon).", "Our DFT code, r²SCAN DFPT Γ-point phonons, permittivity and Born charges with their ground state (12 atoms, 5×5×5 k-mesh, further k-points of its own for the field's response): 25 s on 16 vCPUs (AMD EPYC)."]}}